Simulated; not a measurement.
{"formula": "C12H34B12N4", "space_group": "P-1", "property": "electric field gradients and quadrupole couplings", "method": {"name": "r²SCAN+rVV10", "program": "dft", "known_error": "In our tests on 74 crystals, 83 quadrupole couplings of various elements lay typically 10% from the measured ones, and within 25% four times in five, though small ones can be far off."}, "notes": ["The gradients are for atoms at rest. Vzz is the tensor's principal value of largest size. A coupling is the size of eQVzz/h, for the isotope's tabulated quadrupole moment Q (Stone, IAEA, INDC(NDS)-0833, 2021). A site's number counts its element's sites in the structure's order.", "Our tests had no ²H, and no ¹⁴N in a molecule. Where water or a CH₃, NH₃ or NH₄ group turns, a measured coupling is an average, and can be far smaller.", "The remaining notes are on the crystal's structure and ground state.", "In a crystal of molecules, the gap in r²SCAN+rVV10 was typically 35 to 45% narrower than by G₀W₀ in our tests."], "values": {"sites": {"C1": {"Vzz_1e21_V_per_m2": 3.9, "asymmetry": 0.13}, "C2": {"Vzz_1e21_V_per_m2": -1.85, "asymmetry": 0.24}, "C3": {"Vzz_1e21_V_per_m2": 4.3, "asymmetry": 0.04}, "C4": {"Vzz_1e21_V_per_m2": 1.08, "asymmetry": 0.21}, "C5": {"Vzz_1e21_V_per_m2": -2.81, "asymmetry": 0.35}, "C6": {"Vzz_1e21_V_per_m2": -2.69, "asymmetry": 0.38}, "H1": {"Vzz_1e21_V_per_m2": 2.79, "asymmetry": 0.12, "isotope": "2H", "quadrupole_coupling_size_MHz": 0.193, "highest_NQR_line_MHz": 0.151}, "H2": {"Vzz_1e21_V_per_m2": 2.72, "asymmetry": 0.08, "isotope": "2H", "quadrupole_coupling_size_MHz": 0.188, "highest_NQR_line_MHz": 0.145}, "H3": {"Vzz_1e21_V_per_m2": 2.7, "asymmetry": 0.1, "isotope": "2H", "quadrupole_coupling_size_MHz": 0.187, "highest_NQR_line_MHz": 0.145}, "H4": {"Vzz_1e21_V_per_m2": 2.72, "asymmetry": 0.07, "isotope": "2H", "quadrupole_coupling_size_MHz": 0.188, "highest_NQR_line_MHz": 0.144}, "H5": {"Vzz_1e21_V_per_m2": 2.72, "asymmetry": 0.09, "isotope": "2H", "quadrupole_coupling_size_MHz": 0.188, "highest_NQR_line_MHz": 0.145}, "H6": {"Vzz_1e21_V_per_m2": 1.97, "asymmetry": 0.03, "isotope": "2H", "quadrupole_coupling_size_MHz": 0.136, "highest_NQR_line_MHz": 0.103}, "H7": {"Vzz_1e21_V_per_m2": 2.8, "asymmetry": 0.01, "isotope": "2H", "quadrupole_coupling_size_MHz": 0.193, "highest_NQR_line_MHz": 0.146}, "H8": {"Vzz_1e21_V_per_m2": 1.99, "asymmetry": 0.02, "isotope": "2H", "quadrupole_coupling_size_MHz": 0.138, "highest_NQR_line_MHz": 0.104}, "H9": {"Vzz_1e21_V_per_m2": 1.98, "asymmetry": 0.0, "isotope": "2H", "quadrupole_coupling_size_MHz": 0.137, "highest_NQR_line_MHz": 0.103}, "H10": {"Vzz_1e21_V_per_m2": 2.7, "asymmetry": 0.09, "isotope": "2H", "quadrupole_coupling_size_MHz": 0.186, "highest_NQR_line_MHz": 0.144}, "H11": {"Vzz_1e21_V_per_m2": 2.73, "asymmetry": 0.03, "isotope": "2H", "quadrupole_coupling_size_MHz": 0.188, "highest_NQR_line_MHz": 0.143}, "H12": {"Vzz_1e21_V_per_m2": 2.83, "asymmetry": 0.1, "isotope": "2H", "quadrupole_coupling_size_MHz": 0.195, "highest_NQR_line_MHz": 0.151}, "H13": {"Vzz_1e21_V_per_m2": 2.74, "asymmetry": 0.04, "isotope": "2H", "quadrupole_coupling_size_MHz": 0.19, "highest_NQR_line_MHz": 0.144}, "H14": {"Vzz_1e21_V_per_m2": 2.85, "asymmetry": 0.09, "isotope": "2H", "quadrupole_coupling_size_MHz": 0.197, "highest_NQR_line_MHz": 0.153}, "H15": {"Vzz_1e21_V_per_m2": 1.96, "asymmetry": 0.01, "isotope": "2H", "quadrupole_coupling_size_MHz": 0.135, "highest_NQR_line_MHz": 0.102}, "H16": {"Vzz_1e21_V_per_m2": 2.01, "asymmetry": 0.02, "isotope": "2H", "quadrupole_coupling_size_MHz": 0.139, "highest_NQR_line_MHz": 0.105}, "H17": {"Vzz_1e21_V_per_m2": 1.99, "asymmetry": 0.03, "isotope": "2H", "quadrupole_coupling_size_MHz": 0.137, "highest_NQR_line_MHz": 0.104}, "B1": {"Vzz_1e21_V_per_m2": -0.66, "asymmetry": 0.05, "Vzz_axis": "towards a neighbouring H", "isotope": "11B", "quadrupole_coupling_size_MHz": 0.648, "highest_NQR_line_MHz": 0.324}, "B2": {"Vzz_1e21_V_per_m2": -0.61, "asymmetry": 0.06, "Vzz_axis": "towards a neighbouring H", "isotope": "11B", "quadrupole_coupling_size_MHz": 0.594, "highest_NQR_line_MHz": 0.297}, "B3": {"Vzz_1e21_V_per_m2": -0.66, "asymmetry": 0.06, "Vzz_axis": "towards a neighbouring H", "isotope": "11B", "quadrupole_coupling_size_MHz": 0.647, "highest_NQR_line_MHz": 0.324}, "B4": {"Vzz_1e21_V_per_m2": -0.75, "asymmetry": 0.04, "Vzz_axis": "towards a neighbouring H", "isotope": "11B", "quadrupole_coupling_size_MHz": 0.739, "highest_NQR_line_MHz": 0.37}, "B5": {"Vzz_1e21_V_per_m2": -0.77, "asymmetry": 0.02, "Vzz_axis": "towards a neighbouring H", "isotope": "11B", "quadrupole_coupling_size_MHz": 0.752, "highest_NQR_line_MHz": 0.376}, "B6": {"Vzz_1e21_V_per_m2": -0.75, "asymmetry": 0.03, "Vzz_axis": "towards a neighbouring H", "isotope": "11B", "quadrupole_coupling_size_MHz": 0.736, "highest_NQR_line_MHz": 0.368}, "N1": {"Vzz_1e21_V_per_m2": -4.24, "asymmetry": 0.06, "isotope": "14N", "quadrupole_coupling_size_MHz": 2.1, "highest_NQR_line_MHz": 1.6}, "N2": {"Vzz_1e21_V_per_m2": -4.07, "asymmetry": 0.07, "isotope": "14N", "quadrupole_coupling_size_MHz": 2.01, "highest_NQR_line_MHz": 1.54}}}, "structure": {"cell": {"a": 8.118, "b": 8.275, "c": 8.704, "alpha": 69.33, "beta": 83.43, "gamma": 68.15}, "sites": [["C", "2i", 0.0814, 0.2289, 0.0711], ["C", "2i", 0.0778, 0.204, 0.7947], ["C", "2i", 0.145, 0.1078, 0.5483], ["C", "2i", 0.2334, 0.2688, 0.1173], ["C", "2i", 0.2637, 0.9607, 0.9761], ["C", "2i", 0.2807, 0.9271, 0.832], ["H", "2i", 0.0231, 0.6633, 0.2626], ["H", "2i", 0.032, 0.6457, 0.9829], ["H", "2i", 0.021, 0.2207, 0.5002], ["H", "2i", 0.0348, 0.1411, 0.1786], ["H", "2i", 0.1458, -0.0199, 0.5382], ["H", "2i", 0.1612, 0.4694, 0.4782], ["H", "2i", 0.188, 0.3446, 0.2037], ["H", "2i", 0.2152, 0.8392, 0.3407], ["H", "2i", 0.2225, 0.6425, 0.7091], ["H", "2i", 0.2574, 0.1402, 0.4829], ["H", "2i", 0.2855, 0.3504, 0.0092], ["H", "2i", 0.3301, 0.8771, 0.0933], ["H", "2i", 0.3412, 0.1401, 0.1776], ["H", "2i", 0.3634, 0.809, 0.7983], ["H", "2i", 0.3894, 0.5481, 0.1769], ["H", "2i", 0.4093, 0.229, 0.7746], ["H", "2i", 0.508, 0.1716, 0.4477], ["B", "2i", 0.3021, 0.4822, 0.4865], ["B", "2i", 0.3333, 0.6976, 0.4072], ["B", "2i", 0.3384, 0.5834, 0.6227], ["B", "2i", 0.4353, 0.5278, 0.3109], ["B", "2i", 0.4453, 0.3424, 0.6607], ["B", "2i", 0.5047, 0.3083, 0.4684], ["N", "2i", 0.1359, 0.1335, 0.9502], ["N", "2i", 0.1636, 0.0804, 0.721]], "relaxed_in": "r²SCAN+rVV10", "starting_structure": "a measured one from the Crystallography Open Database"}, "ground_state": {"method": "r²SCAN+rVV10", "program": "dft", "energy_above_hull_meV_per_atom": 226, "magnetic_order": "none"}, "notes_on_the_results": {"notes": ["By Löwdin's projections, B4's p orbital along the axis of Vzz holds 0.96 electrons, and the two across it 0.74 each on average; B5's p orbital along the axis of Vzz holds 0.96 electrons, and the two across it 0.74 each on average; B6's p orbital along the axis of Vzz holds 0.95 electrons, and the two across it 0.75 each on average. These counts move charge from anions to cations, so they compare only between sites with like neighbours, and to about 0.03 electron. In our tests such counts followed large changes of a gradient, but not always those of about 10%.", "The remaining notes are on the crystal's structure and ground state.", "Its volume ends 8% smaller than in the measured structure from which it began. The calculation leaves out thermal and zero-point expansion."]}, "run_times": {"this_property": ["r²SCAN+rVV10 single point with electric field gradients (62 atoms, 80 k-points): 20 s on 16 vCPUs (AMD EPYC).", "r²SCAN+rVV10 single point (62 atoms, 80 k-points): 33 s on 16 vCPUs (AMD EPYC).", "Together these used 14 vCPU-minutes."]}}